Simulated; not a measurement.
{"material": "amorphous SiO₂/largely crystalline HfO₂ with an oxide layer of 75% V and 25% Be", "family": "dipole layers between amorphous silica and largely crystalline hafnia", "design": {"dopant": "Be", "codopant": "V", "share": 75}, "added_cations_1e14_per_cm2": {"Be": 1.81, "V": 5.44}, "method": "Learned potentials made this structure. NEP89 quenched the two films, and PET-MAD relaxed them, and then, with every mass set to 25 u, melted the middle of the stack at 5000 K, held it at 3200 K for 4.5 ps, cooled it to 1400 K in 9 ps and then to 100 K, and relaxed it. r²SCAN at 500 eV (PAW, Γ point, dipole correction) then relaxed it for up to 12 steps, towards 0.12 eV/Å. Atoms tagged 0 stayed where the potentials put them, and those tagged 2 moved as one body. The undoped stacks' and crystalline oxides' values were calculated beforehand in the DFT code, with the same PAW files. A threshold shift is the vacuum step of a blank, which is the same stack with a layer of HfO₂, less this stack's.", "check_against_measurements": "This method missed its check: for six elements, differences between mean shifts were 0.32 V off, where 0.25 was allowed and predicting no change gives 0.44. That supports a large change's direction, and not its size. The other quantities are unchecked. No measured shift was compared for Be. No measured shift was compared for V.", "limits": "There is no silicon channel, gate metal or fixed charge, and the layer was put at the interface by hand. The potentials have no explicit long-range electrostatics. PET-MAD's energies favour large dipoles more than r²SCAN's do, so it probably exaggerates differences between layers. The slab's free faces can set its gap. The melt's height is fixed by an assumed volume for each oxide, which the added thickness mostly repeats.", "note": "This is one small glass. Its step scatters from glass to glass by 0.6 to 1.2 V, depending on the layer, so only the mean of many is a prediction. A state's shares are as the DFT code divides it among the atoms, and another division would give other shares.", "zero_of_the_shifts": "The blank only adds HfO₂ to HfO₂, which should shift nothing, yet its vacuum step lies 0.26 ± 0.05 V from that of the stack with no layer, for an unknown cause. So the zero of these shifts is unsure by about that much, and those from the blank were mostly more negative than the measured ones.", "threshold_shift_of_all_cells_V": {"mean": 0.0, "standard_error": 0.072, "cells": 127, "mean_from_the_stack_with_no_layer": 0.265}, "r2SCAN": {"vacuum_step_hafnia_less_silica_eV": -1.08, "slab_gap_eV": 1.978, "highest_filled_state_shares": {"O": 0.95, "Si": 0.0, "Hf": 0.05, "V": 0.0, "Be": 0.0}, "lowest_empty_state_shares": {"O": 0.24, "Si": 0.0, "Hf": 0.02, "V": 0.74, "Be": 0.0}, "threshold_shift_V": -0.919, "largest_force_left_eV_per_angstrom": 0.477, "dopants": {"Be": {"effective_coordination_number": 3.41, "oxygen_bond_angstrom": 1.61, "share_of_its_oxygens_on_Si": 0.0, "share_of_its_oxygens_on_Hf": 0.86}, "V": {"effective_coordination_number": 3.67, "oxygen_bond_angstrom": 1.707, "share_of_its_oxygens_on_Si": 0.15, "share_of_its_oxygens_on_Hf": 0.4}}, "Si_O_Si_bridges": 46, "oxygens_on_one_Si": 4, "O_O_bonds": 0}, "HSE06_on_that_structure": {"vacuum_step_hafnia_less_silica_eV": -1.113, "slab_gap_eV": 3.109}, "structure_from_the_learned_potentials": {"cell_angstrom": [10.5, 10.5, 29.0], "elements": "O O O O Si O O Si O O O Si O O Si O O Si O O O O O O O O O O Si O Si O Si O O Si O Si O O O O Si O Si O O Si O O Si Si Si O O Si O O O O O Si Si O Si Si O Si Si Si O O O O O O O O O O O Hf Hf O Hf Hf O O O O O O O O O O O O O Hf O Hf O Hf O O O Hf O O O O Hf O O O O O Hf O Hf O Hf Hf Hf Hf Hf Hf Hf Hf O O O Hf Hf O O Hf O O O Hf O Hf O O V O O O O O V Be O O O V O O O O O Be V V O O V", "tags": "1011110101001111001100110100100110001000100101010101011100000001010010011121111122212121112221212222221212111222111122121121111121221222222211121111111111111111111111111", "positions_angstrom": [[1.172, 1.913, 9.674], [8.316, 8.392, 5.228], [9.811, 1.819, 18.208], [1.762, 0.516, 11.76], [1.477, 2.056, 11.261], [8.588, 4.711, 11.905], [6.318, 6.711, 5.049], [4.528, 2.726, 11.111], [1.421, 1.264, 5.303], [6.475, 6.116, 10.837], [6.534, 1.057, 5.728], [5.37, 5.598, 5.741], [4.102, 0.117, 10.332], [4.303, 5.337, 9.496], [8.403, 9.024, 11.376], [0.16, 2.785, 11.868], [9.181, 1.003, 5.369], [1.27, 0.757, 8.6], [5.538, 1.701, 11.926], [7.278, 10.088, 11.936], [0.269, 9.429, 5.504], [5.67, 9.144, 5.536], [8.276, 7.497, 11.96], [3.182, 7.588, 8.644], [2.613, 5.385, 7.344], [5.089, 4.131, 11.607], [7.86, 4.992, 7.905], [8.038, 2.604, 7.086], [4.952, 5.595, 10.969], [3.978, 0.631, 5.504], [2.709, 4.539, 5.96], [8.984, 6.178, 9.82], [2.148, 8.32, 9.676], [3.137, 3.019, 6.257], [5.168, 0.045, 7.801], [8.206, 8.943, 8.128], [1.412, 9.689, 9.168], [0.126, 0.5, 5.887], [1.202, 4.577, 5.368], [2.591, 0.856, 7.673], [2.943, 2.712, 11.508], [9.595, 8.329, 7.55], [6.825, 8.054, 5.811], [2.618, 3.514, 16.957], [2.78, 1.459, 6.172], [4.664, 2.39, 9.493], [8.992, 4.563, 5.566], [8.07, 6.098, 11.167], [10.44, 6.802, 5.575], [6.107, 0.31, 16.482], [10.389, 5.257, 6.048], [3.209, 10.218, 11.631], [3.793, 6.082, 8.185], [9.785, 9.563, 11.998], [9.415, 3.624, 9.678], [6.934, 1.063, 11.345], [3.939, 5.173, 5.072], [8.042, 10.459, 7.563], [7.034, 8.044, 7.44], [0.086, 0.824, 7.499], [4.993, 6.322, 7.142], [9.786, 8.22, 5.934], [7.77, 4.099, 6.556], [8.277, 8.966, 9.745], [9.235, 4.966, 8.775], [5.108, 0.818, 9.233], [6.305, 4.276, 5.897], [5.329, 0.082, 6.178], [9.209, 3.321, 11.269], [7.97, 1.132, 6.451], [10.423, 5.112, 7.683], [2.837, 8.73, 11.145], [1.754, 0.259, 19.535], [9.837, 3.558, 20.276], [5.728, 7.066, 23.896], [2.24, 8.765, 18.279], [7.118, 7.178, 20.019], [9.762, 7.232, 20.318], [6.935, 0.109, 19.763], [3.202, 2.363, 14.509], [8.49, 1.814, 22.134], [1.77, 8.811, 23.523], [4.356, 0.062, 22.424], [4.45, 10.458, 20.213], [9.604, 3.564, 22.423], [6.054, 8.885, 19.866], [5.768, 5.309, 21.94], [7.288, 8.426, 17.81], [4.575, 7.113, 20.21], [9.592, 3.971, 16.467], [8.169, 7.06, 23.949], [2.918, 0.062, 23.947], [3.241, 5.312, 22.135], [5.691, 8.193, 15.545], [0.477, 7.064, 23.895], [1.402, 0.345, 14.418], [5.728, 3.562, 23.898], [0.52, 8.81, 21.938], [2.918, 3.562, 23.951], [1.769, 5.312, 23.523], [8.169, 0.061, 23.947], [7.022, 8.811, 23.524], [7.851, 2.181, 15.713], [1.77, 1.81, 23.523], [9.301, 6.858, 16.551], [0.518, 5.312, 21.937], [6.749, 5.591, 15.543], [0.651, 8.814, 19.713], [10.318, 5.342, 18.46], [3.241, 1.813, 22.134], [8.492, 8.811, 22.134], [8.489, 5.313, 22.133], [3.163, 6.929, 18.423], [5.212, 3.632, 20.284], [4.082, 1.933, 18.533], [7.064, 2.43, 18.303], [8.169, 3.563, 23.95], [5.768, 1.804, 21.941], [0.238, 5.534, 16.391], [0.518, 1.803, 21.939], [1.15, 4.995, 19.951], [3.077, 4.957, 19.11], [7.021, 1.81, 23.525], [8.692, 6.943, 18.669], [5.837, 5.502, 19.753], [0.361, 9.279, 13.617], [0.318, 1.642, 19.831], [8.965, 3.572, 18.247], [4.355, 3.563, 22.427], [5.692, 1.701, 19.799], [2.918, 7.062, 23.948], [5.769, 8.81, 21.94], [3.353, 0.171, 16.208], [9.606, 0.063, 22.422], [7.021, 5.312, 23.525], [3.241, 8.812, 22.134], [0.478, 3.564, 23.893], [4.356, 7.064, 22.424], [5.728, 0.063, 23.896], [0.477, 0.062, 23.895], [5.468, 3.315, 16.287], [3.318, 10.489, 18.395], [9.939, 8.986, 15.219], [9.606, 7.063, 22.422], [1.461, 7.68, 13.279], [1.28, 7.101, 10.346], [2.794, 3.921, 15.372], [1.788, 3.059, 19.556], [6.633, 0.785, 9.769], [4.764, 8.891, 18.115], [9.887, 10.41, 20.388], [7.588, 5.101, 18.721], [6.603, 2.002, 16.643], [9.769, 8.356, 16.584], [1.982, 6.333, 16.96], [1.354, 4.556, 14.854], [1.763, 6.965, 19.919], [2.101, 6.702, 11.938], [4.03, 5.179, 15.107], [5.093, 5.934, 17.774], [1.548, 5.252, 12.168], [3.769, 10.319, 13.173], [3.914, 6.489, 11.819], [3.035, 3.365, 18.63], [3.025, 0.645, 14.628], [6.037, 9.058, 16.821], [9.963, 8.595, 18.121], [8.161, 2.108, 11.514], [5.42, 5.096, 16.213]]}, "structure_after_r2SCAN": {"cell_angstrom": [10.5, 10.5, 29.0], "elements": "O O O O Si O O Si O O O Si O O Si O O Si O O O O O O O O O O Si O Si O Si O O Si O Si O O O O Si O Si O O Si O O Si Si Si O O Si O O O O O Si Si O Si Si O Si Si Si O O O O O O O O O O O Hf Hf O Hf Hf O O O O O O O O O O O O O Hf O Hf O Hf O O O Hf O O O O Hf O O O O O Hf O Hf O Hf Hf Hf Hf Hf Hf Hf Hf O O O Hf Hf O O Hf O O O Hf O Hf O O V O O O O O V Be O O O V O O O O O Be V V O O V", "tags": "1011110101001111001100110100100110001000100101010101011100000001010010011121111122212121112221212222221212111222111122121121111121221222222211121111111111111111111111111", "positions_angstrom": [[1.204, 1.856, 9.724], [8.316, 8.392, 5.228], [11.163, 1.058, 17.557], [1.945, 0.511, 11.822], [1.556, 2.039, 11.296], [8.63, 4.722, 11.899], [6.318, 6.711, 5.049], [4.579, 2.724, 11.086], [1.421, 1.264, 5.303], [6.475, 6.182, 10.936], [6.534, 1.057, 5.728], [5.37, 5.598, 5.741], [4.156, 0.071, 10.241], [4.341, 5.378, 9.5], [8.485, 9.049, 11.376], [0.221, 2.766, 11.875], [9.181, 1.003, 5.369], [1.27, 0.757, 8.6], [5.578, 1.674, 11.878], [7.348, 10.107, 11.934], [0.269, 9.429, 5.504], [5.67, 9.144, 5.536], [8.367, 7.525, 11.953], [3.143, 7.578, 8.559], [2.613, 5.385, 7.344], [5.176, 4.118, 11.563], [7.86, 4.992, 7.905], [8.038, 2.604, 7.086], [4.967, 5.601, 10.991], [3.978, 0.631, 5.504], [2.709, 4.539, 5.96], [8.954, 6.182, 9.807], [2.094, 8.283, 9.579], [3.137, 3.019, 6.257], [5.168, 0.045, 7.801], [8.206, 8.943, 8.128], [1.372, 9.675, 9.134], [0.126, 0.5, 5.887], [1.202, 4.577, 5.368], [2.591, 0.856, 7.673], [2.991, 2.771, 11.465], [9.595, 8.329, 7.55], [6.825, 8.054, 5.811], [3.656, 2.715, 16.574], [2.78, 1.459, 6.172], [4.7, 2.386, 9.467], [8.992, 4.563, 5.566], [8.093, 6.119, 11.191], [10.44, 6.802, 5.575], [7.135, -0.495, 15.966], [10.389, 5.257, 6.048], [3.299, 10.097, 11.511], [3.793, 6.082, 8.185], [9.872, 9.615, 11.986], [9.465, 3.636, 9.685], [6.997, 1.069, 11.319], [3.939, 5.173, 5.072], [8.042, 10.459, 7.563], [7.034, 8.044, 7.44], [0.086, 0.824, 7.499], [4.993, 6.322, 7.142], [9.786, 8.22, 5.934], [7.77, 4.099, 6.556], [8.313, 8.983, 9.744], [9.235, 4.966, 8.775], [5.167, 0.829, 9.212], [6.305, 4.276, 5.897], [5.329, 0.082, 6.178], [9.269, 3.333, 11.28], [7.97, 1.132, 6.451], [10.423, 5.112, 7.683], [2.854, 8.655, 10.993], [2.964, -0.61, 18.998], [11.029, 2.708, 19.693], [6.952, 6.209, 23.329], [3.452, 7.886, 17.715], [8.318, 6.315, 19.494], [10.991, 6.333, 19.775], [8.154, -0.752, 19.173], [4.098, 1.836, 14.186], [9.714, 0.958, 21.566], [2.994, 7.955, 22.955], [5.581, -0.794, 21.856], [5.689, 9.594, 19.65], [10.828, 2.708, 21.856], [7.261, 8.031, 19.287], [6.993, 4.452, 21.373], [8.51, 7.572, 17.28], [5.775, 6.283, 19.61], [10.565, 3.297, 15.861], [9.394, 6.204, 23.381], [4.142, -0.794, 23.38], [4.465, 4.456, 21.567], [6.919, 7.38, 14.965], [1.701, 6.208, 23.327], [1.884, 0.102, 14.525], [6.952, 2.705, 23.33], [1.744, 7.954, 21.37], [4.142, 2.705, 23.383], [2.994, 4.455, 22.955], [9.393, -0.795, 23.379], [8.246, 7.954, 22.956], [9.06, 1.136, 15.03], [2.994, 0.953, 22.955], [10.419, 6.208, 15.98], [1.742, 4.456, 21.369], [7.953, 4.826, 14.92], [1.854, 7.972, 19.156], [11.497, 4.51, 17.872], [4.465, 0.957, 21.566], [9.716, 7.955, 21.566], [9.714, 4.457, 21.565], [4.365, 6.048, 17.834], [6.476, 2.768, 19.708], [5.28, 1.096, 18.015], [8.318, 1.536, 17.67], [9.393, 2.707, 23.383], [6.992, 0.948, 21.373], [1.275, 4.823, 15.829], [1.742, 0.947, 21.371], [2.348, 4.149, 19.392], [4.328, 4.109, 18.603], [8.245, 0.954, 22.957], [9.873, 6.067, 18.18], [7.02, 4.644, 19.187], [0.446, 9.404, 13.656], [1.54, 0.806, 19.261], [10.154, 2.72, 17.658], [5.579, 2.707, 21.859], [6.919, 0.847, 19.218], [4.142, 6.205, 23.38], [6.993, 7.953, 21.373], [4.224, -0.464, 15.818], [10.831, -0.794, 21.854], [8.245, 4.455, 22.957], [4.465, 7.956, 21.566], [1.702, 2.708, 23.325], [5.58, 6.208, 21.856], [6.952, -0.793, 23.329], [1.701, -0.794, 23.327], [6.745, 2.488, 15.679], [4.522, 9.627, 17.869], [10.009, 8.768, 15.162], [10.831, 6.206, 21.854], [1.532, 7.839, 13.196], [1.235, 7.064, 10.276], [3.816, 3.406, 15.072], [3.04, 2.218, 19.141], [6.694, 0.798, 9.743], [5.994, 8.049, 17.496], [11.1, 9.589, 19.816], [8.77, 4.233, 18.191], [7.819, 1.13, 16.012], [10.419, 7.756, 16.235], [3.232, 5.318, 16.327], [2.378, 3.856, 14.345], [2.961, 6.094, 19.308], [2.034, 6.728, 11.897], [5.228, 4.427, 14.625], [6.315, 5.087, 17.195], [1.325, 5.359, 12.264], [4.064, 9.899, 12.932], [3.828, 6.394, 11.824], [4.247, 2.504, 18.154], [3.57, 0.212, 14.434], [7.293, 8.239, 16.232], [11.084, 7.796, 17.66], [8.208, 2.124, 11.505], [6.667, 4.268, 15.629]]}, "run_times": ["melt and quench of 2 cells with the learned potential PET-MAD, 64 runs (169 atoms): 3,076 to 5,686 s each on 4 vCPUs (AMD EPYC, Intel Xeon).", "r²SCAN relaxation, 127 runs (169 atoms): 107 to 1,197 s each on 16 vCPUs (AMD EPYC, Intel Xeon).", "HSE06 single point, 4 runs (169 atoms): 589 to 665 s each on 16 vCPUs (AMD EPYC)."]}